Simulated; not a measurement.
{"formula": "Eu5Mn2O12", "space_group": "C2/m", "property": "band gap", "method": {"name": "HSE06, without phonons or spin–orbit coupling", "program": "dft", "known_error": "In our tests HSE06 and r²SCAN disagreed on which magnets are half-metals, as on Co₂MnSi and Co₂FeSi, and we have no test of one spin's gap against measurement."}, "notes": ["HSE06 exaggerates a metal's splitting of the spins, and can make a half-metal of one that really has no such gap, or no moments.", "The calculation keeps the crystal's symmetry, so it could miss a gap that needs orbitals or charges to order, or atoms to pair.", "The remaining notes are on the crystal's structure and ground state.", "r²SCAN can make the volume of a compound of divalent Eu 5% too small. It also binds trivalent Eu too weakly, by about 0.6 eV for each Eu atom beyond its usual error, in our test against measurement.", "r²SCAN can give a metal moments that are too large, or that the real one lacks, and can choose the wrong order."], "caution": "The crystal's structure or ground state is in some doubt; see the notes after the results.", "values": {"band_gap_eV": 0.0, "gap_of_one_spin_eV": 4.22}, "structure": {"cell": {"a": 12.42, "b": 5.74, "c": 7.342, "beta": 107.14}, "sites": [["Eu", "2a", 0, 0, 0], ["Eu", "4i", 0.3093, 0, 0.6618], ["Eu", "4i", 0.31, 0, 0.1479], ["Mn", "4h", 0, 0.2422, 0.5], ["O", "4i", 0.0001, 0, 0.6718], ["O", "4i", 0.4996, 0, 0.6738], ["O", "8j", 0.1533, 0.2487, 0.0762], ["O", "8j", 0.1584, 0.2598, 0.5794]], "relaxed_in": "r²SCAN", "starting_structure": "a guess, made by putting other elements into another crystal's structure, and relaxing or resizing it with learned potentials"}, "ground_state": {"method": "r²SCAN", "program": "dft", "energy_above_hull_meV_per_atom": 0, "band_gap_eV": 0.0, "magnetic_order": "ferromagnetic"}, "notes_on_the_results": {"notes": ["It is a half-metal in HSE06: the minority spin has a gap of 4.22 eV, with the Fermi level about 0.5 eV above the gap's lower edge.", "In r²SCAN it is a half-metal too.", "The remaining notes are on the crystal's structure and ground state.", "Its Eu has a moment of about 6 μB, which marks it as trivalent, or nearly so. The real trivalent ion has no moment in its ground state, since its orbital moment, which is left out here, cancels its spin. r²SCAN also puts its one empty majority-spin 4f level at or just above the Fermi level, which closes any real gap or makes it far too narrow.", "r²SCAN puts europium's filled 4f states too high, which often closes a gap, and then makes its magnetic order unreliable. In that functional the crystal's electrons nearly fill whole bands, so the real one may well be a semiconductor."]}, "run_times": {"this_property": ["HSE06 single point with band energies, 2 runs (19 atoms, 75 k-points, bands at 12 k-points, spin-polarised): 2.7 to 3.5 min each on 16 vCPUs (Intel Xeon).", "PBEsol+U single point, 6 runs (19 atoms, 15 k-points, spin-polarised): 12 to 24 s each on 4 vCPUs (Intel Xeon), summing to 1.7 min.", "PBEsol+U search for the lowest filling of the orbitals (19 atoms, 15 k-points, spin-polarised, light settings): 2.4 min on 4 vCPUs (Intel Xeon).", "Together these used 1.9 vCPU-hours."]}}